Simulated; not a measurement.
{"step": "WOF3* → WF3* + O*", "face": "W(110)", "about": "Part of a network of reactions for the thermal atomic layer deposition of W on itself. The slab was cut from the crystal at rev-vdW-DF2's lattice (a = 3.172 Å), and is 6.7 Å thick, with its lowest 50% of atoms held. In rev-vdW-DF2's tests of this slab with Cl, CO and an adatom, a finer k-mesh than the energies' moved an energy of adsorption by up to 0.04 eV (2.1%), a wider cell (where the site was the same) by 0.010 eV (0.5%), and more held layers by 0.02 eV (0.8%), where the percentages are of those energies' mean size.", "method": "Plane-wave PAW DFT in our DFT code. rev-vdW-DF2 made the structures and vibrations, from starts that learned potentials proposed, and r²SCAN+rVV10, optB88-vdW and RPBE are single points on those structures. optB88-vdW is close kin to rev-vdW-DF2, so their agreement shows little, and RPBE has no dispersion, so it binds large fragments too weakly. A star marks what is adsorbed. Each fragment is alone in its cell on a clean face, where a film that grows is crowded and rough. Energies are electronic, with no zero-point energy unless they say so. The slab is W64, with its lowest 32 atoms held, in a cell of 1.14 nm² by 22.5 Å, with a dipole correction. Its k-mesh is 3×3 for structures and 3×3 for energies, which are extrapolated from a Gaussian smearing of 0.2 eV. Each energy had a search for lower electronic states. rev-vdW-DF2's also tested for a magnet, and the other methods have spin only where it found one. Wavenumbers are with the slab held still, so by the reduced mass the stretch of a bond to one of its atoms is too low, by up to about half where that atom is much the lighter. Reactants and products are each at their lowest found, and apart, from runs that aren't among those timed here. Atoms count as bonded within 1.22 times the sum of their covalent radii plus 0.1 Å, and hollows of different stacking aren't told apart.", "search": "The learned potential PET-MAD began 18 scans and 40 guesses with the bonds half made, and refined the lowest, which it also tried at 24 other places. Another learned potential climbed from 32 copies of the lowest tops. DFT tried 4 of the lowest paths, and a lower one may exist. Moves between sites and conformers are taken to be faster than the step. One calculator jumped between all these structures, which is the likely cause of any warning on its trajectory's energy.", "known_errors": ["Against 15 barriers of small molecules on Ru, Rh, Ir and NiAl, derived from measurements (three are those of functionals that match molecular beams, one of them RPBE), the mean absolute error was 0.41 eV (46% of the mean size) in rev-vdW-DF2, 0.50 (55%) in r²SCAN+rVV10, 0.35 (39%) in optB88-vdW and 0.16 (18%) in RPBE. On average rev-vdW-DF2 put the 7 from the gas 0.56 eV (77%) too low, the 5 splittings on the surface 0.29 eV (31%) too low and the 3 recombinations 0.28 eV (22%) too high. In rev-vdW-DF2, 29 differences between them of over 0.2 eV (0.87 on average) were 58% off, and 86% had the right sign. So rev-vdW-DF2 missed our pass mark (0.2 eV and 25%, with differences under 50% off and 85% right in sign). RPBE met it. Trends between faces are barely tested. No measured case had a halogen, a precursor or a large ligand, or was on Mo or a silicide.", "In all 26 whole reactions that were checked against tabulated enthalpies (of metal halides, carbonyls and RuO₄), all four methods put the way from the gaseous precursor to the film too far uphill, by a mean 1.6 to 1.9 eV a molecule (47% to 57% of the mean size). Their spread doesn't show this error, and how it's shared among the steps is unknown.", "A random 162 steps were searched again on PET-MAD alone, about three times as hard and from another seed. In rev-vdW-DF2 its top was over 0.1 eV lower (about 14% of a typical barrier) in 24, and that much higher in 11. Only 10 of the lower ones were converged saddles that lead to the products, and those were at most 0.5 eV lower.", "As a test of the program alone, VASP made r²SCAN+rVV10 single points on the same structures for 1099 steps of smaller fragments without spin. Its barriers differed from our DFT code's by a mean 0.004 eV (0.6% of their mean size), and by at most 0.03."], "outcome": "The top is a saddle that was converged on DFT's forces, with a negative curvature along its mode. DFT relaxations from its two sides gave the structures before and after it. Those could stop at 0.05 eV/Å, so either may be a shelf and no true minimum.", "top_above_the_reactants_eV": {"rev-vdW-DF2": 0.67, "r²SCAN+rVV10": 0.66, "optB88-vdW": 0.68, "RPBE": 0.72, "range": "0.06 eV, 9% of their mean size (0.02 eV without RPBE)"}, "reaction_energy_eV": {"rev-vdW-DF2": -0.46, "r²SCAN+rVV10": -0.56, "optB88-vdW": -0.42, "RPBE": -0.39, "range": "0.17 eV, 37% of their mean size (0.14 eV without RPBE)", "signs": "agree"}, "rates": {"about": "By transition-state theory, at kT/h over the highest in free energy of the top and the two sides, with no tunnelling, diffusion or count of equivalent paths. Where two fragments meet, a constant is per site, and is to be multiplied by both coverages. The adsorbate's atoms vibrate harmonically on a rigid slab, with imaginary modes and those under 50 cm⁻¹ raised to that, which understates the entropy of what is loosely bound.", "°C": [200, 300, 400], "forward": {"rev-vdW-DF2_zero_point_change_to_the_top_eV": -0.02, "rev-vdW-DF2_prefactor_over_the_top_at_300_°C_per_s": "3.2e+12", "log10_rate_constant_per_s": {"rev-vdW-DF2": [5.6, 6.8, 7.7], "r²SCAN+rVV10": [5.6, 6.8, 7.7], "optB88-vdW": [5.4, 6.7, 7.5], "RPBE": [5.0, 6.3, 7.2], "range": [0.6, 0.5, 0.5], "range_without_RPBE": [0.2, 0.1, 0.2]}}, "backward": {"rev-vdW-DF2_zero_point_change_to_the_top_eV": -0.01, "rev-vdW-DF2_prefactor_over_the_top_at_300_°C_per_s": "3.7e+12", "log10_rate_constant_per_s": {"rev-vdW-DF2": [0.6, 2.7, 4.2], "r²SCAN+rVV10": [-0.4, 1.8, 3.4], "optB88-vdW": [0.9, 3.0, 4.4], "RPBE": [0.8, 2.8, 4.3], "range": [1.3, 1.2, 1.0], "range_without_RPBE": [1.3, 1.2, 1.0]}}}, "in_rev-vdW-DF2": {"apart": {"WOF3*": "W to 4 W; F to 1 W (×2); O to 1 W", "WF3*": "W to 4 W; F to 1 W (×2)", "O*": "O to 3 W"}, "along_the_path": {"before": {"eV_against_the_top_on_the_structures_mesh": -0.2, "parting_W1–O5_Å": 2.13, "bonded": "W to 4 W; F to 1 W (×2); O to 3 W"}, "top": {"eV_against_the_top_on_the_structures_mesh": 0.0, "parting_W1–O5_Å": 2.79, "bonded": "W to 4 W; F to 1 W; O to 3 W"}, "after": {"eV_against_the_top_on_the_structures_mesh": -0.01, "parting_W1–O5_Å": 3.05, "bonded": "W to 4 W; F to 1 W; O to 3 W"}}, "at_the_top": {"bonds_to_the_slab_Å": {"W1–W(s)": [2.5, 2.88, 2.96, 3.2], "F2–W(s)": [2.1], "O5–W(s)": [2.03, 2.09, 2.11]}, "own_bonds_Å": {"W1–F2": 2.07, "W1–F3": 1.88, "W1–F4": 1.88}, "bader_charge_e": -1.63, "bader_charges_e": {"W1": 1.42, "F2": -0.69, "F3": -0.6, "F4": -0.63, "O5": -1.12}, "work_function_eV": {"clean": 5.02, "with_it": 5.43}, "d_band_centre_of_the_bonded_atoms_when_clean_eV": 0.0, "largest_move_of_a_slab_atom_Å": 0.12, "wavenumbers_cm-1": "26i 72 89 118 131 174 192 226 298 356 367 435 504 605 622", "structure_Å": "W1 0.00 0.00 2.17; F2 -1.88 0.87 2.21; F3 0.15 1.35 3.47; F4 1.40 -1.00 2.92; O5 0.30 -2.61 1.24; W(s) -1.07 -1.61 0.03; W(s) -1.91 0.94 0.12; W(s) 1.78 -1.65 0.08; W(s) 0.88 0.98 0.04; W(s) -0.05 -4.22 0.06"}}, "run_times": ["a search for a fragment's poses with the learned potential PET-MAD (69 atoms): 334 s on 16 vCPUs (AMD EPYC).", "a search for a step's saddles with the learned potential PET-MAD (69 atoms): 1,156 s on 16 vCPUs (AMD EPYC).", "rev-vdW-DF2 search for a saddle and its ends in our DFT code, with the learned potential PET-MAD choosing the steps, 2 runs (69 atoms): 735 to 1,992 s each on 16 vCPUs (AMD EPYC).", "rev-vdW-DF2 relaxation of a slab in our DFT code (64 atoms): 78 s on 16 vCPUs (Intel Xeon).", "rev-vdW-DF2 single point on a slab in our DFT code, with a search for lower electronic states, 3 runs (64 to 69 atoms): 35 to 882 s each on 16 vCPUs (AMD EPYC, Intel Xeon).", "r²SCAN+rVV10 single point on a slab in our DFT code, with a search for lower electronic states, 2 runs (64 to 69 atoms): 196 to 199 s each on 16 vCPUs (AMD EPYC, Intel Xeon).", "optB88-vdW single point on a slab in our DFT code, with a search for lower electronic states, 2 runs (64 to 69 atoms): 75 to 121 s each on 16 vCPUs (AMD EPYC, Intel Xeon).", "RPBE single point on a slab in our DFT code, with a search for lower electronic states, 2 runs (64 to 69 atoms): 36 to 46 s each on 16 vCPUs (AMD EPYC).", "searches for saddles and their ends with a learned potential, and not DFT (69 atoms): 23 s on one shared H100.", "rev-vdW-DF2 force constants of an adsorbate by finite differences in our DFT code (69 atoms): 2,489 s on 16 vCPUs (Intel Xeon)."]}